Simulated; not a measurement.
{"conductor": "NiSi (MnP type)", "space_group": "Pnma (62)", "shape": "a free-standing wire along [100]", "atoms_in_the_bare_cut's_repeat": "Ni20Si20", "nominal_diameter_nm_at_r²SCAN's_lattice": 1.09, "series": ["The wires of NiSi (MnP type) along [100]", "Conductors' bare wires of about 1.25 nm in diameter"], "about": "The ballistic conductance counts the channels that are open along the current, with the atoms at rest. It's the most that this perfect periodic structure could pass, with ideal contacts, and isn't a resistivity: a real line conducts far less once it's longer than a mean free path, and roughness can scatter its surface's states most.", "method": "Plane-wave PAW DFT in VASP, in r²SCAN, PBEsol and RPBE, at 450 eV, with the datasets Si and Ni, about 11 Å of vacuum and no dipole correction. The structure is r²SCAN's, and in PBEsol and RPBE it's scaled evenly to that method's own bulk volume, without being relaxed again. The self-consistent run, which gives the work function, has a Gaussian smearing of 0.06 eV, and k-points that span 60 Å or more. In its fixed potential we took the bands and their slopes at 39 k-points in r²SCAN, on a mesh that is 3 times as fine near the Fermi level. Our own script then continued each level linearly across its cell of that mesh, found the chemical potential at 300 K, and averaged the number of open channels over the electrons' energies. The bulk's values are calculated likewise, along the same direction. The nominal diameter and cross-section are those of a cylinder that holds the conductor's atoms at the bulk's mean volume for an atom. The excess energy is at 0 K, over as much of the bulk crystal as its atoms make. 1 fΩ m² is 10⁻¹⁵ Ω m², and one quantum is 77.5 µS.", "structure_found_by": "Of the round cuts of about this diameter through the crystal, we took the one that breaks the fewest bonds for its girth and keeps near the formula, by a count of bonds and not by DFT. It keeps r²SCAN's bulk lattice along its axis, in the shortest repeat. PBEsol relaxed all its atoms, both as cut and from a shaken start with no symmetry. The shaken one ended no lower, to within 11 meV, so r²SCAN then relaxed the other. Longer repeats and other packings weren't searched, so it needn't be the lowest form, and a real wire might reconstruct or break up. r²SCAN's relaxation has 0.1 eV of smearing, and k-points that span 40 Å or more. With those it also tried a start with parallel moments and one with mixed signs. No moment of 0.1 μB stayed that lowers the cell by 3 meV, so the final runs start with no spin.", "tests": "Our sums gave free electrons' exact conductance within 1% in one, two and three dimensions, but they can miscount at a node or a small gap, usually upwards, unless the mesh there is very fine. Several metals' bulk conductances are within about 1% of those that a second code, our DFT code, gave by another method, and CoSi's and CuAl2's within 3%. A finer mesh moved most tested bulks' by at most about 1%. In six wires, of Cu, Ru, Mo, NiAl, CoSi and NbAs, a cutoff of 600 eV, 5 Å more vacuum or denser k-points in the self-consistent run moved r²SCAN's conductance by at most 1.3%, its excess energy by 0.2% and its work function by 0.09 eV (2%). Two other settings matter more. ", "lab_check": "The conductance hasn't been checked against measurements. The work functions missed our check, on 24 clean faces of ten elements, in films of 1.5 nm or more, against Derry, Kern and Worth's recommended values (as arXiv:1902.07811 quotes them). On average r²SCAN's were 0.28 eV (5.9%) off, PBEsol's 0.20 eV (4.2%) and RPBE's 0.41 eV (8.7%), mostly too low, where our mark was 5%. Their changes between faces were 38 to 43% off, against a mark of 35%, though about 89% had the right sign.", "doubts": ["Some of these results are doubtful; see the notes after them."], "results": {"r²SCAN": {"ballistic_conductance_along": {"[100]": {"in_quanta_of_2e2_over_h": 3.99, "per_area_of_the_cross_section_per_fOhm_m2": 0.332, "the_bulk's_per_fOhm_m2": 0.647, "over_the_bulk's": 0.513, "quanta_with_the_chemical_potential_shifted_by_eV": {"-0.2": 3.5, "-0.1": 3.94, "+0.1": 3.64, "+0.2": 3.29}, "conductivity_over_the_bulk's_if_all_states_had_one_lifetime": 0.208}}, "density_of_states_at_the_chemical_potential_per_eV_and_atom_of_the_conductor": 0.316, "the_bulk's_density_of_states": 0.248, "work_function_eV": 4.74, "excess_energy_eV_per_atom": 0.534, "excess_energy_per_nominal_surface_J_m2": 1.96}, "PBEsol": {"lengths_scaled_by": 0.9976, "ballistic_conductance_along": {"[100]": {"in_quanta_of_2e2_over_h": 3.97, "per_area_of_the_cross_section_per_fOhm_m2": 0.332, "the_bulk's_per_fOhm_m2": 0.654, "over_the_bulk's": 0.508, "quanta_with_the_chemical_potential_shifted_by_eV": {"-0.2": 3.57, "-0.1": 3.82, "+0.1": 3.77, "+0.2": 3.45}, "conductivity_over_the_bulk's_if_all_states_had_one_lifetime": 0.205}}, "density_of_states_at_the_chemical_potential_per_eV_and_atom_of_the_conductor": 0.339, "the_bulk's_density_of_states": 0.258, "work_function_eV": 4.74, "excess_energy_eV_per_atom": 0.564, "excess_energy_per_nominal_surface_J_m2": 2.08}, "RPBE": {"lengths_scaled_by": 1.0158, "ballistic_conductance_along": {"[100]": {"in_quanta_of_2e2_over_h": 3.98, "per_area_of_the_cross_section_per_fOhm_m2": 0.322, "the_bulk's_per_fOhm_m2": 0.637, "over_the_bulk's": 0.505, "quanta_with_the_chemical_potential_shifted_by_eV": {"-0.2": 3.22, "-0.1": 3.84, "+0.1": 4.13, "+0.2": 3.78}, "conductivity_over_the_bulk's_if_all_states_had_one_lifetime": 0.21}}, "density_of_states_at_the_chemical_potential_per_eV_and_atom_of_the_conductor": 0.338, "the_bulk's_density_of_states": 0.276, "work_function_eV": 4.58, "excess_energy_eV_per_atom": 0.437, "excess_energy_per_nominal_surface_J_m2": 1.55}}, "agreement_on_the_conductance_per_area": {"[100]": {"range_across_methods_as_percent_of_their_mean": 3, "it_is": "below the bulk's in every method"}}, "inside_the_wire": {"about": "In r²SCAN. The shares of the conductance along [100] weigh each state by its projections on the atoms' spheres, which favour d orbitals.", "a_bond_joins_atoms_of_the_ideal_cut_within_A": 2.72, "percent_of_the_bulk's_bonds_lost": 20, "mean_change_in_a_bond's_length_percent": -0.9, "widest_distance_across_between_nuclei_A": 10.1, "percent_of_atoms_that_lost_a_bond": 60, "percent_of_the_conductance_on_those": 72}, "structure_in_r²SCAN": {"repeat_A": [[5.1166, 0.0, 0.0]], "currents'_directions": {"[100]": [1.0, 0.0, 0.0]}, "atoms_A": [["Si", 0.875, 6.164, 9.731], ["Si", 4.241, 4.636, 8.975], ["Ni", 2.526, 4.713, 10.576], ["Ni", 2.59, 6.087, 8.13], ["Ni", -0.046, 4.616, 11.147], ["Ni", 0.046, 6.184, 7.559], ["Si", 1.516, 4.464, 6.911], ["Si", 3.601, 6.336, 11.795], ["Si", 0.903, 2.957, 9.869], ["Si", 4.213, 7.843, 8.838], ["Ni", 2.515, 7.52, 10.267], ["Ni", 2.602, 3.28, 8.439], ["Ni", 0.012, 2.885, 7.671], ["Ni", -0.012, 7.915, 11.036], ["Si", 1.472, 4.605, 12.89], ["Si", 3.645, 6.195, 5.816], ["Si", 1.565, 7.993, 7.201], ["Si", 3.551, 2.807, 11.505], ["Ni", 0.198, 6.461, 13.174], ["Ni", -0.197, 4.339, 5.533], ["Si", 1.761, 8.009, 12.519], ["Si", 3.356, 2.791, 6.187], ["Si", 4.231, 1.213, 8.825], ["Si", 0.886, 9.587, 9.882], ["Ni", 2.439, 1.328, 10.156], ["Ni", 2.677, 9.472, 8.55], ["Ni", -0.077, 1.256, 10.919], ["Ni", 0.077, 9.544, 7.787], ["Ni", 0.109, 2.791, 13.033], ["Ni", -0.109, 8.009, 5.673], ["Ni", 2.445, 4.547, 4.94], ["Ni", 2.671, 6.253, 13.766], ["Si", 1.913, 1.316, 7.561], ["Si", 3.203, 9.484, 11.145], ["Ni", 2.411, 7.89, 5.154], ["Ni", 2.705, 2.91, 13.552], ["Si", 4.285, 4.605, 13.981], ["Si", 0.831, 6.195, 4.725], ["Si", 1.67, 1.32, 12.316], ["Si", 3.447, 9.48, 6.39]]}, "notes_on_the_results": {"doubts": ["An atom moved by 0.6 Å from the ideal cut, so this has partly rebuilt itself, and may no longer have the named faces or the crystal's packing."]}, "run_times": ["r²SCAN relaxation of a bulk crystal, in VASP, 2 runs (8 atoms): 88 to 351 s each on 16 vCPUs (AMD EPYC).", "r²SCAN bands of a bulk crystal, in VASP (8 atoms): 718 s on 32 vCPUs (AMD EPYC).", "PBEsol relaxation of a bulk crystal, in VASP, which ended unfinished (8 atoms): 273 s on 16 vCPUs (AMD EPYC).", "PBEsol relaxation of a bulk crystal, in VASP (8 atoms): 122 s on 16 vCPUs (AMD EPYC).", "PBEsol bands of a bulk crystal, in VASP (8 atoms): 364 s on 32 vCPUs (AMD EPYC).", "RPBE relaxation of a bulk crystal, in VASP, which ended unfinished (8 atoms): 314 s on 16 vCPUs (AMD EPYC).", "RPBE relaxation of a bulk crystal, in VASP (8 atoms): 87 s on 16 vCPUs (AMD EPYC).", "RPBE bands of a bulk crystal, in VASP (8 atoms): 421 s on 32 vCPUs (AMD EPYC).", "PBEsol relaxation of a wire, in VASP, which ended unfinished (40 atoms): 5,843 s on 32 vCPUs (AMD EPYC).", "PBEsol relaxation of a wire, in VASP, 2 runs (40 atoms): 431 to 1,704 s each on 32 vCPUs (AMD EPYC).", "r²SCAN relaxation of a wire, in VASP (40 atoms): 1,163 s on 32 vCPUs (AMD EPYC).", "r²SCAN single point of a wire, in VASP, 2 runs (40 atoms): 989 to 2,561 s each on 32 vCPUs (Intel Xeon).", "r²SCAN bands of a wire, in VASP (40 atoms): 2,603 s on 32 vCPUs (AMD EPYC).", "r²SCAN single point of a bulk crystal, in VASP (8 atoms): 343 s on 16 vCPUs (AMD EPYC).", "PBEsol bands of a wire, in VASP (40 atoms): 1,966 s on 32 vCPUs (AMD EPYC).", "PBEsol single point of a bulk crystal, in VASP (8 atoms): 114 s on 16 vCPUs (AMD EPYC).", "RPBE bands of a wire, in VASP (40 atoms): 2,007 s on 32 vCPUs (AMD EPYC).", "RPBE single point of a bulk crystal, in VASP (8 atoms): 153 s on 16 vCPUs (AMD EPYC)."]}